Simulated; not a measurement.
{"series": "A molecule breaks one of a surface atom's bonds (the etchant: HF; the surface: Si(100)-(2×1), with one H on each dimer atom; the site: 1; the bond: to *Si (a back bond); the atom's end groups: F; the atom's bonds to the solid: 3; the strain, in %: 2)", "what_changes": "the proton's relay", "about": "These values are gathered from the members' own records, and the series may have further members that aren't given here. A pair of members is compared in the methods that have both. The methods disagree on it if two put it in opposite orders, each by more than any stated margin, and it's otherwise too close to tell if one is within that margin. Signs are counted likewise. A percentage is null where the mean size is within the margin. Agreement between methods doesn't show that they're right.", "quantities": [{"quantity": "the adsorption energy, in eV", "methods_and_checks": ["Plane-wave PAW DFT on slabs in VASP 6.6.1, with no zero-point terms. A learned potential proposed the structures, r²SCAN+rVV10 converged them, and any other method is a single point on those. Where 17 saddles from the same search were set against experiments, mostly for small molecules on silicon and metals, r²SCAN+rVV10's energy from the gas was off by 0.38 eV on average (70% of their mean size), and too low in 16. Against seven measured activation energies of eliminations from silanes, halodisilanes and germanes in the gas, r²SCAN+rVV10 with zero-point terms was off by 0.18 eV on average (8%), and missed our mark on the changes between like reactions (0.28 eV off, or about 100% of their mean size). On those molecules ωB97M-V (7%) and CCSD(T) (5%) met our marks. The highest step of one atom's removal didn't predict the measured activation energies of eight whole etches of Si and SiO₂, and missed our mark. Three of those, all by halogens or their atoms, had a stage for which no path to a stable product was found, and the other five were off by 0.8 eV on average (about 80%). These checks, and any counts of repeated searches, are from calculations in our DFT code, another code. The quickest 26 of 28 steps that were searched afresh in both codes had the same sort of outcome, though in one a search found only a part of the path. Their r²SCAN+rVV10 barriers and other energies differed by a mean 0.018 eV (under 2%), and by at most 0.05 eV but for two reaction energies (0.13 and 0.28 eV), whose searches probably found different products. The other 2 weren't compared. RPBE has no dispersion term, so can put a state that dispersion binds, as it does a large adsorbed molecule, far too high. The methods' agreement is therefore also counted without it. A value “on a cluster” is a hybrid's on the slab, corrected to the named method on a cluster that is cut from it, and so isn't independent of that hybrid's."], "members": [{"member": "H₂O", "note": "Its own record lists a doubt.", "r²SCAN+rVV10": -0.95, "HSE06-D3(BJ)": -0.85, "rev-vdW-DF2": -0.89, "RPBE": -0.34, "ωB97M-V on a cluster": -0.85}, {"member": "none", "note": "Its own record lists a doubt.", "r²SCAN+rVV10": -0.4, "HSE06-D3(BJ)": -0.33, "rev-vdW-DF2": -0.36, "RPBE": -0.09, "ωB97M-V on a cluster": -0.35}], "agreement": {"margin": 0.03, "all methods but RPBE and ωB97M-V on a cluster": {"on_each_member's_sign": {"agree": 2, "disagree": 0}, "on_each_pair's_order": {"agree": 1, "disagree": 0}}, "all methods": {"on_each_member's_sign": {"agree": 2, "disagree": 0}, "on_each_pair's_order": {"agree": 1, "disagree": 0}}, "HSE06-D3(BJ) against r²SCAN+rVV10": {"on_each_member's_sign": {"agree": 2, "disagree": 0}, "on_each_pair's_order": {"agree": 1, "disagree": 0}, "mean_difference": 0.085, "mean_absolute_difference_as_percent_of_the_mean_size": 12.6, "mean_absolute_difference_in_changes_between_members_as_percent_of_their_mean_size": 5.5}, "rev-vdW-DF2 against r²SCAN+rVV10": {"on_each_member's_sign": {"agree": 2, "disagree": 0}, "on_each_pair's_order": {"agree": 1, "disagree": 0}, "mean_difference": 0.05, "mean_absolute_difference_as_percent_of_the_mean_size": 7.4, "mean_absolute_difference_in_changes_between_members_as_percent_of_their_mean_size": 3.6}, "RPBE against r²SCAN+rVV10": {"on_each_member's_sign": {"agree": 2, "disagree": 0}, "on_each_pair's_order": {"agree": 1, "disagree": 0}, "mean_difference": 0.46, "mean_absolute_difference_as_percent_of_the_mean_size": 68.1, "mean_absolute_difference_in_changes_between_members_as_percent_of_their_mean_size": 54.5}, "ωB97M-V on a cluster against r²SCAN+rVV10": {"on_each_member's_sign": {"agree": 2, "disagree": 0}, "on_each_pair's_order": {"agree": 1, "disagree": 0}, "mean_difference": 0.075, "mean_absolute_difference_as_percent_of_the_mean_size": 11.1, "mean_absolute_difference_in_changes_between_members_as_percent_of_their_mean_size": 9.1}}}, {"quantity": "the reaction energy, in eV", "methods_and_checks": ["Plane-wave PAW DFT on slabs in VASP 6.6.1, with no zero-point terms. A learned potential proposed the structures, r²SCAN+rVV10 converged them, and any other method is a single point on those. Where 17 saddles from the same search were set against experiments, mostly for small molecules on silicon and metals, r²SCAN+rVV10's energy from the gas was off by 0.38 eV on average (70% of their mean size), and too low in 16. Against seven measured activation energies of eliminations from silanes, halodisilanes and germanes in the gas, r²SCAN+rVV10 with zero-point terms was off by 0.18 eV on average (8%), and missed our mark on the changes between like reactions (0.28 eV off, or about 100% of their mean size). On those molecules ωB97M-V (7%) and CCSD(T) (5%) met our marks. The highest step of one atom's removal didn't predict the measured activation energies of eight whole etches of Si and SiO₂, and missed our mark. Three of those, all by halogens or their atoms, had a stage for which no path to a stable product was found, and the other five were off by 0.8 eV on average (about 80%). These checks, and any counts of repeated searches, are from calculations in our DFT code, another code. The quickest 26 of 28 steps that were searched afresh in both codes had the same sort of outcome, though in one a search found only a part of the path. Their r²SCAN+rVV10 barriers and other energies differed by a mean 0.018 eV (under 2%), and by at most 0.05 eV but for two reaction energies (0.13 and 0.28 eV), whose searches probably found different products. The other 2 weren't compared. RPBE has no dispersion term, so can put a state that dispersion binds, as it does a large adsorbed molecule, far too high. The methods' agreement is therefore also counted without it. A value “on a cluster” is a hybrid's on the slab, corrected to the named method on a cluster that is cut from it, and so isn't independent of that hybrid's. A relay comes back unchanged, so it can't change this energy. Any differences here only show which forms of the surface and the product each case's search found."], "members": [{"member": "H₂O", "note": "Its own record lists a doubt.", "r²SCAN+rVV10": -0.96, "HSE06-D3(BJ)": -0.74, "rev-vdW-DF2": -0.81, "RPBE": -0.43, "ωB97M-V on a cluster": -0.96}, {"member": "none", "note": "Its own record lists a doubt.", "r²SCAN+rVV10": -0.96, "HSE06-D3(BJ)": -0.74, "rev-vdW-DF2": -0.8, "RPBE": -0.43, "ωB97M-V on a cluster": -0.96}], "agreement": {"margin": 0.03, "all methods but RPBE and ωB97M-V on a cluster": {"on_each_member's_sign": {"agree": 2, "disagree": 0}, "on_each_pair's_order": {"agree": 0, "disagree": 0, "too_close_to_tell": 1}}, "all methods": {"on_each_member's_sign": {"agree": 2, "disagree": 0}, "on_each_pair's_order": {"agree": 0, "disagree": 0, "too_close_to_tell": 1}}, "HSE06-D3(BJ) against r²SCAN+rVV10": {"on_each_member's_sign": {"agree": 2, "disagree": 0}, "on_each_pair's_order": {"agree": 0, "disagree": 0, "too_close_to_tell": 1}, "mean_difference": 0.22, "mean_absolute_difference_as_percent_of_the_mean_size": 22.9, "mean_absolute_difference_in_changes_between_members_as_percent_of_their_mean_size": null}, "rev-vdW-DF2 against r²SCAN+rVV10": {"on_each_member's_sign": {"agree": 2, "disagree": 0}, "on_each_pair's_order": {"agree": 0, "disagree": 0, "too_close_to_tell": 1}, "mean_difference": 0.155, "mean_absolute_difference_as_percent_of_the_mean_size": 16.1, "mean_absolute_difference_in_changes_between_members_as_percent_of_their_mean_size": null}, "RPBE against r²SCAN+rVV10": {"on_each_member's_sign": {"agree": 2, "disagree": 0}, "on_each_pair's_order": {"agree": 0, "disagree": 0, "too_close_to_tell": 1}, "mean_difference": 0.53, "mean_absolute_difference_as_percent_of_the_mean_size": 55.2, "mean_absolute_difference_in_changes_between_members_as_percent_of_their_mean_size": null}, "ωB97M-V on a cluster against r²SCAN+rVV10": {"on_each_member's_sign": {"agree": 2, "disagree": 0}, "on_each_pair's_order": {"agree": 0, "disagree": 0, "too_close_to_tell": 1}, "mean_difference": 0.0, "mean_absolute_difference_as_percent_of_the_mean_size": 0.0, "mean_absolute_difference_in_changes_between_members_as_percent_of_their_mean_size": null}}}]}